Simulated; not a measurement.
{"formula": "CaPt5As", "space_group": "R-3", "property": "orbital make-up of the electronic states", "method": {"name": "r²SCAN, with Löwdin's projections of the states", "program": "our DFT code", "known_error": "In our tests on 61 crystals, our DFT code and VASP agreed within 0.05 eV on a centre and 1 point on a share nine times in ten, but another choice of orbitals often changes a share by 10 to 60% of itself, and typically moves a centre by 0.1 eV, or by 0.3 for an early metal's d and 0.7 for a metal's p."}, "notes": ["Our DFT code projects the states on free atoms' orbitals, made orthogonal by Löwdin's method, and our own script averages over energy, so counts and shares are approximate.", "A shell's centre is the mean energy of the middle 80% of its filled states, over all its element's atoms, and its marks are the means around their 10% and 90% points. Its count includes its share of the bonds, so a formally empty shell has one too.", "Energies are from the Fermi level, and states are counted down to −12 eV, or −17 for As 4s and As 4p. A shell may have gaps between its marks, so its centre is a mean and needn't be a level. Weight in a distant band can pull a mark far out, and the centre too.", "Densities of states are of both spins, and are converged to about 5%, except beside narrow peaks and in dips. Those at the Fermi level are averaged over about 0.1 eV, so beside a steep edge they take in its tail.", "The rest of the states lies in shells that aren't named, such as most elements' outer s, or in no orbital, as between the atoms. Most metals' empty p shells aren't projected on, so their neighbours' counts and shares take in part of that weight.", "The empty d shell of Ca is projected on for the shares, and not for the counts.", "The d shell of Ca is wide enough to take in part of the neighbours' states, so its weight at the Fermi level can be too high.", "These states are calculated without spin–orbit coupling, which would split Pt 5d."], "values": {"filled_shells": {"Pt 5d": {"electrons_per_atom": 9.0, "centre_eV": -3.26, "lower_mark_eV": -5.7, "upper_mark_eV": -1.0}, "As 4s": {"electrons_per_atom": 1.7, "centre_eV": -12.07, "lower_mark_eV": -13.0, "upper_mark_eV": -3.7}, "As 4p": {"electrons_per_atom": 3.4, "centre_eV": -5.1, "lower_mark_eV": -7.2, "upper_mark_eV": -1.4}}, "states_at_the_fermi_level_per_eV_per_atom": 0.55, "mean_states_per_eV_per_atom_in_ranges_from_the_fermi_level": {"−1.5 to 0 eV": 0.86, "−0.3 to 0 eV": 0.58, "0 to 0.3 eV": 0.5, "0 to 1.5 eV": 0.38}, "shares_at_the_fermi_level_percent": {"Pt 5d": 74, "As 4p": 8, "Ca 3d": 4, "As 4s": 1, "the rest": 13}, "states_at_the_fermi_level_per_eV_per_atom_of_its_element": {"Ca 3d": 0.14, "Pt 5d": 0.57, "As 4s": 0.057, "As 4p": 0.31}}, "structure": {"cell": {"a": 5.296, "c": 30.024}, "sites": [["Ca", "3a", 0, 0, 0], ["Ca", "3b", 0, 0, 0.5], ["Pt", "6c", 0, 0, 0.1658], ["Pt", "6c", 0, 0, 0.3172], ["Pt", "18f", 0.0013, 0.4253, 0.5753], ["As", "6c", 0, 0, 0.3961]], "relaxed_in": "r²SCAN", "starting_structure": "a calculated one, made by putting other elements into a structure from the Materials Project or the Crystallography Open Database and relaxing it with the learned potential PET-OMat"}, "ground_state": {"method": "r²SCAN", "program": "our DFT code", "energy_above_hull_meV_per_atom": 26, "magnetic_order": "none"}, "notes_on_the_results": {"notes": ["Within 1.5 eV of the Fermi level the density of states, per eV and atom and averaged over about 0.1 eV, is highest (1.32) at the lower end of that range. Within 1.5 eV of the Fermi level it is lowest (0.29) at the upper end of that range."]}, "run_times": {"this_property": ["Our DFT code, r²SCAN single point with density of states, 2 runs (14 atoms, 8×8×8 k-mesh, 15×15×15 k-mesh for the density of states): 58 to 93 s each on 16 vCPUs (AMD EPYC).", "Of these, the runs added for the analysis of the shells (methods run: r²SCAN) used 25 vCPU-minutes.", "Of these, the runs added for the analysis of the Fermi level (methods run: r²SCAN) used 15 vCPU-minutes.", "A calculation may also rest on runs that weren't added for it."]}}